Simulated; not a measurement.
{"formula": "Ba2YGaTe5", "space_group": "Cmc2_1", "property": "point defect", "of": {"defect": "Si on Ga's site"}, "method": {"name": "r²SCAN+rVV10 supercell at one k-point, searched from several starting structures in PBEsol, corrected for its size, and set against HSE06's band edges", "program": "VASP 6.6.1, with our DFT code for the band edges and the permittivity, and pydefect 0.10.1 for the correction", "known_error": "Twenty donors' levels were 0.15 eV from measured ones on average, but the seven deeper than 0.1 eV were 0.4 off and the worst 1.4; formation energies were 0.5 eV off for Schottky and Frenkel pairs, nearly all in halides, and a like calculation of neutral oxygen vacancies was 0.8 eV off."}, "notes": ["Charges from +1 to −1 were calculated, in a supercell of 54 atoms whose images lie 12.1 Å apart. There, at one mean-value k-point, away from Γ, VASP relaxed eleven defect structures with PBEsol, and then, with r²SCAN+rVV10, the best at each charge that the defect held. A relaxation stops, often at its first step in the second functional, once it is predicted to gain under 4 meV more in the first or 8 meV in the second, and that gain is counted. One that runs out of steps may have up to 50 meV left. The size correction (after Kumagai and Oba) uses a static permittivity of 13.4 to 14.4 by axis.", "Only the nearest neighbours are listed, so longer bonds may be left out.", "The remaining notes are on the crystal's structure and ground state.", "Without spin–orbit coupling, a narrow gap in r²SCAN+rVV10 of a compound of Sb, Te, Hg or Tl can be too wide as well as too narrow.", "With spin–orbit coupling a gap in r²SCAN+rVV10 is usually too narrow, so it needn't be nearer the real one than the gap without."], "caution": "Some of these results are doubtful; see the notes after them.", "values": {"host_band_gap_eV": 1.08, "stable_charges": [1, 0], "further_charges_may_be_stable": true, "transition_levels": [{"charges": "+1/0", "above_valence_band_eV": 0.68, "below_conduction_band_eV": 0.4}], "formation_energy_with_fermi_level_at_valence_band_top_eV": {"+1": -0.14, "0": 0.54}, "formation_energy_with_fermi_level_in_mid_gap_eV": 0.4, "growth_for_these_energies": {"favours_the_defect": "most", "chemical_potentials_from_elements_at_0_K_eV": {"Si": -0.33, "Ga": -1.0}, "in_equilibrium_with": ["solid BaTe from the Materials Project", "solid BaY₂Te₄ from the Materials Project", "solid Ba₂Si₂Te₅ (structure by analogy)"]}, "unpaired_electrons": {"+1": 0, "0": 1}, "capture_of_a_carrier": {"charge_before": 0, "captures": "hole", "zero_phonon_line_eV": 0.68, "relaxation_energy_eV": 0.22, "mean_phonon_energy_meV": 22, "huang_rhys_factor": 10.0, "classical_barrier_to_nonradiative_capture_eV": 0.24, "emission_peak_if_radiative_eV": 0.46, "emission_width_at_300_K_eV": 0.26}}, "structure": {"cell": {"a": 4.467, "b": 20.16, "c": 14.149}, "sites": [["Ba", "4a", 0, 0.1215, 0], ["Ba", "4a", 0, 0.1268, 0.3612], ["Y", "4a", 0, 0.204, 0.6625], ["Ga", "4a", 0, 0.4405, 0.2609], ["Te", "4a", 0, 0.0439, 0.653], ["Te", "4a", 0, 0.2969, 0.0175], ["Te", "4a", 0, 0.3126, 0.3168], ["Te", "4a", 0, 0.3518, 0.6795], ["Te", "4a", 0, 0.4984, 0.9207]], "relaxed_in": "r²SCAN+rVV10", "starting_structure": "a measured one from the Crystallography Open Database"}, "ground_state": {"method": "r²SCAN+rVV10", "program": "our DFT code", "energy_above_hull_meV_per_atom": 0, "magnetic_order": "none"}, "notes_on_the_results": {"notes": ["Aligned by the mean electrostatic potential, HSE06's valence-band top lies 0.23 eV below r²SCAN+rVV10's, and its conduction-band bottom 0.17 eV above r²SCAN+rVV10's, whose gap is 0.68 eV with the supercell's settings. These values leave out spin–orbit coupling, which narrows the ground state's gap by 0.23 eV. Unless it is said below, a deep level stays put while those edges move, so its depth changes by that edge's shift.", "At a charge of +1, it has 4 Te at 2.49 to 2.62 Å, where Ga had 4 Te at 2.58 to 2.72 Å. At a charge of 0, with one unpaired electron and 68% of the atoms' spin on one Si, two Ga and two Te, it has 4 Te at 2.51 to 2.63 Å, where Ga had 4 Te at 2.58 to 2.72 Å. At a charge of −1, it has 4 Te at 2.57 to 2.67 Å, where Ga had 4 Te at 2.58 to 2.72 Å.", "At a charge of 0 the defect can capture a hole from the valence-band top, which frees 0.68 eV. The atoms then move, by 2.9 amu^½ Å in mass-weighted distance, and give 0.22 eV to phonons, so the emission peaks at 0.46 eV. Of that relaxation, 0.08 eV is the correction for the cell's size, mostly for the ions' polarisation beyond it. The motion and its forces are only those within the cell. By the forces that set off that motion, the phonons' mean energy is 22 meV, and so the Huang–Rhys factor is 10.0. That makes the band 0.17 eV wide at half its height in the cold, and 0.26 eV at 300 K. The two states' parabolas cross 0.24 eV up, which is the classical barrier to capture without light. Any error in HSE06's gap passes into these energies. Stiff modes rule the phonons' mean energy, so the Huang–Rhys factor is a lower bound. In our tests in GaN, this method's emission peaks were 0.15 to 0.9 eV too low.", "The energy at a charge of −1 turns on whether one of its orbitals shifts with a band edge from r²SCAN to HSE06, so neither that nor its levels are settled. Whether a charge more negative than 0 is stable isn't known, since that turns on an energy that this method can't give.", "These numbers aren't settled, and are only for information. With the Fermi level at the valence-band top, the formation energy came out at 1.61 eV at a charge of −1. Counted from the valence-band top, the runs put the level (0/−1) at 1.08 eV.", "With the Fermi level less than 0.14 eV above the valence-band top its energy is below zero, so it would form until it had pushed the Fermi level back."]}, "run_times": {"this_property": ["Our DFT code, r²SCAN single point (18 atoms, 20 k-points): 29 s on 4 vCPUs (AMD EPYC).", "Our DFT code, r²SCAN single point (18 atoms, 81 k-points): 22 s on 16 vCPUs (AMD EPYC).", "Our DFT code, r²SCAN single point with band energies, 2 runs (18 atoms, 40 k-points): 23 s (bands at 16 k-points) and 54 s (bands at 66 k-points) on 16 vCPUs (AMD EPYC).", "Our DFT code, r²SCAN single point with band energies (18 atoms, 40 k-points, bands at 4 k-points): 37 s on 4 vCPUs (AMD EPYC 9R45).", "Our DFT code, HSE06 single point with band energies (18 atoms, 24 k-points, bands at 1 k-point): 4.0 min on 32 vCPUs (AMD EPYC).", "Our DFT code, r²SCAN DFPT Γ-point phonons, permittivity and Born charges with their ground state (18 atoms, 81 k-points, further k-points of its own for the field's response): 16 s on one H100 GPU.", "pydefect, finite-size charge corrections, 13 runs: 2 to 4 s each on 4 vCPUs (AMD EPYC), summing to 37 s.", "Its runs, timed or not, include those on the perfect crystal, and any on an element, but not those behind its hull of competing phases."]}}